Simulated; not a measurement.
{"formula": "TeO2", "space_group": "Pmc2_1", "property": "Seebeck coefficient against doping and temperature", "of": {"carriers": "electrons"}, "method": {"name": "Boltzmann equation at a constant relaxation time, on r²SCAN's bands with spin–orbit coupling and without rVV10", "program": "The DFT code and BoltzTraP2 26.3.1", "known_error": "In our only tests with gaps over 1 eV in r²SCAN, on three oxides and TiCoSb, whose gaps reach 2.2 eV, it fell short of all 14 measured coefficients, typically by a third."}, "notes": ["BoltzTraP2 interpolated the bands from 278 k-points that symmetry leaves distinct, and misses further points near the edges by about 1 meV.", "Each mass is that of one parabolic band with as many electrons and the same conductivity or Seebeck coefficient.", "The values without an axis are for grains of all orientations side by side.", "While one sign of carrier conducts, the coefficient depends on how the relaxation time changes with energy, and not on its length. The second set of values has scattering in proportion to the density of states, which in doped crystals missed measurements by more, nearly always falling short, and sometimes had the wrong sign.", "Doping only moves the Fermi level in the static crystal's bands, which is crude at 10²¹ per cm³. Phonon drag and polarons are left out, and whether the crystal can be so doped or so heated isn't calculated.", "The remaining notes are on the crystal's structure and ground state.", "The gap in r²SCAN+rVV10 is typically 20 to 30% too narrow, by our tests."], "caution": "Some of these results are doubtful; see the notes after them.", "values": {"net_doping_per_cm3": [1e+18, 1e+19, 1e+20, 1e+21], "seebeck_coefficient_microvolt_per_K": {"300 K": [-611, -414, -226, -80], "600 K": [-709, -511, -315, -137], "900 K": [-760, -562, -364, -176]}, "seebeck_coefficient_with_scattering_by_density_of_states_microvolt_per_K": {"300 K": [-535, -338, -156, -49], "600 K": [-645, -447, -254, -99], "900 K": [-705, -507, -312, -135]}, "seebeck_coefficient_by_axis_microvolt_per_K": {"a": {"300 K": [-614, -417, -230, -85], "600 K": [-716, -517, -322, -143], "900 K": [-767, -568, -371, -182]}, "b": {"300 K": [-581, -383, -193, -37], "600 K": [-663, -465, -269, -95], "900 K": [-719, -520, -324, -145]}, "c": {"300 K": [-656, -457, -259, -84], "600 K": [-717, -518, -320, -122], "900 K": [-746, -548, -349, -150]}}, "conductivity_over_relaxation_time_1e18_per_ohm_m_s": {"300 K": [0.025, 0.25, 2.5, 20], "600 K": [0.021, 0.21, 2.1, 19], "900 K": [0.019, 0.19, 1.9, 17]}, "conductivity_over_relaxation_time_by_axis_1e18_per_ohm_m_s": {"a": {"300 K": [0.057, 0.57, 5.6, 48], "600 K": [0.05, 0.5, 4.9, 45], "900 K": [0.046, 0.46, 4.5, 43]}, "b": {"300 K": [0.014, 0.14, 1.3, 6.3], "600 K": [0.0085, 0.084, 0.8, 5.3], "900 K": [0.0061, 0.06, 0.58, 4.5]}, "c": {"300 K": [0.0053, 0.054, 0.58, 6.0], "600 K": [0.0055, 0.055, 0.56, 5.2], "900 K": [0.0048, 0.048, 0.48, 4.3]}}, "fermi_level_above_the_conduction_band_bottom_eV": {"300 K": [-0.12, -0.06, 0.01, 0.12], "600 K": [-0.3, -0.18, -0.06, 0.1], "900 K": [-0.5, -0.32, -0.14, 0.07]}, "conductivity_mass_in_electron_masses": {"300 K": [1.1, 1.1, 1.1, 1.4], "600 K": [1.3, 1.3, 1.3, 1.5], "900 K": [1.5, 1.5, 1.5, 1.6]}, "seebeck_mass_in_electron_masses": {"300 K": [2.5, 2.5, 2.6, 2.8], "600 K": [2.6, 2.7, 2.7, 2.7], "900 K": [2.6, 2.6, 2.6, 2.6]}, "highest_power_factor_over_relaxation_time_1e10_W_per_m_K2_s": {"300 K": 15, "600 K": 35, "900 K": 53}, "doping_at_that_power_factor_per_cm3": {"300 K": 3e+20, "600 K": 7e+20, "900 K": 1e+21}, "seebeck_coefficient_at_that_power_factor_microvolt_per_K": {"300 K": -142, "600 K": -158, "900 K": -176}, "gap_of_these_bands_eV": 3.47}, "structure": {"cell": {"a": 5.342, "b": 4.349, "c": 7.773}, "sites": [["Te", "2a", 0, 0.1172, 0], ["Te", "2b", 0.5, 0.2818, 0.3622], ["O", "2a", 0, 0.2174, 0.2323], ["O", "2b", 0.5, 0.3068, 0.921], ["O", "4c", 0.2494, 0.2017, 0.5375]], "relaxed_in": "r²SCAN+rVV10", "starting_structure": "a calculated one from the Alexandria database"}, "ground_state": {"method": "r²SCAN+rVV10", "program": "dft", "energy_above_hull_meV_per_atom": 41, "magnetic_order": "none"}, "notes_on_the_results": {"notes": ["The bands have a gap of 3.47 eV, against a gap of 3.52 eV without spin–orbit coupling.", "Within 0.3 eV of their bottom, the conduction bands have minima at the zone-boundary point k = (0.5, 0, 0) (one valley), at the zone-boundary point k = (0.5, 0.5, 0) (one valley, 0.04 eV higher) and at the zone-boundary point k = (0.5, 0, 0.5) (one valley, in one spin–orbit branch, 0.09 eV higher). Here k is in the reciprocal axes of the conventional cell. Valleys with a barrier of under 15 meV between them count as one. Where the coupling parts the spins, a valley that is named for a point may lie beside it.", "The highest power factor is sought among the dopings of 10¹⁷ to 10²¹ per cm³ that give the coefficient the carriers' own sign, and leave the Fermi level within 0.5 eV of the gap. At 900 K it is still rising at one of those limits.", "The remaining notes are on the crystal's structure and ground state.", "The crystal lies 41 meV per atom above another structure of this formula, a measured one (COD 1530871) in space group P4_32_12, whose strongest bonds, judged by their lengths, form a three-dimensional network."]}, "run_times": {"this_property": ["r²SCAN single point, 2 runs (12 atoms): 7 s (48 k-points) and 18 s (224 k-points) on 4 vCPUs (AMD EPYC).", "r²SCAN single point with band energies, 2 runs (12 atoms, 48 k-points): 12 s (bands at 31 k-points) and 18 s (bands at 88 k-points) on 4 vCPUs (AMD EPYC).", "r²SCAN+SOC single point with band energies, 3 runs (12 atoms, 48 k-points): from 11 s (bands at 52 k-points) to 73 s (bands at 170 k-points) on 16 vCPUs, summing to 99 s.", "BoltzTraP2, band interpolation and Boltzmann transport (12 atoms, 20 bands, 278 irreducible k-points): 9 s on 4 vCPUs (AMD EPYC).", "BoltzTraP2, band interpolation and search for valleys (12 atoms, 20 bands, 278 irreducible k-points): 3 s on 4 vCPUs (AMD EPYC).", "Together these used 31 vCPU-minutes."]}}